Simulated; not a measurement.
{"formula": "Ba12RhPd6", "space_group": "R-3", "property": "orbital make-up of the electronic states", "method": {"name": "r²SCAN, with Löwdin's projections of the states", "program": "our DFT code", "known_error": "In our tests on 61 crystals, our DFT code and VASP agreed within 0.05 eV on a centre and 1 point on a share nine times in ten, but another choice of orbitals often changes a share by 10 to 60% of itself, and typically moves a centre by 0.1 eV, or by 0.3 for an early metal's d and 0.7 for a metal's p."}, "notes": ["Our DFT code projects the states on free atoms' orbitals, made orthogonal by Löwdin's method, and our own script averages over energy, so counts and shares are approximate.", "A shell's centre is the mean energy of the middle 80% of its filled states, over all its element's atoms, and its marks are the means around their 10% and 90% points. Its count includes its share of the bonds, so a formally empty shell has one too.", "Energies are from the Fermi level, and states are counted down to −12 eV, or −17 for Ba 5p. A shell may have gaps between its marks, so its centre is a mean and needn't be a level. Weight in a distant band can pull a mark far out, and the centre too.", "Densities of states are of both spins, and are converged to about 5%, except beside narrow peaks and in dips. Those at the Fermi level are averaged over about 0.1 eV, so beside a steep edge they take in its tail.", "The rest of the states lies in shells that aren't named, such as most elements' outer s, or in no orbital, as between the atoms. Most metals' empty p shells aren't projected on, so their neighbours' counts and shares take in part of that weight.", "The empty d shell of Ba is projected on for the shares, and not for the counts.", "The d shell of Ba is wide enough to take in part of the neighbours' states, so its weight at the Fermi level can be too high.", "These states are calculated without spin–orbit coupling, which would split Ba 5p."], "structure": {"cell": {"a": 14.086, "c": 13.28}, "sites": [["Ba", "18f", 0.0231, 0.2157, 0.3937], ["Ba", "18f", 0.0367, 0.1978, 0.8816], ["Rh", "3a", 0, 0, 0], ["Pd", "18f", 0.0439, 0.264, 0.6463]], "relaxed_in": "r²SCAN", "starting_structure": "a calculated one from the Alexandria database"}, "values": {"filled_shells": {"Ba 5p": {"electrons_per_atom": 6.0, "centre_eV": -14.1, "lower_mark_eV": -14.4, "upper_mark_eV": -13.8}, "Rh 4d": {"electrons_per_atom": 9.1, "centre_eV": -1.87, "lower_mark_eV": -2.2, "upper_mark_eV": -1.5}, "Pd 4d": {"electrons_per_atom": 9.7, "centre_eV": -2.65, "lower_mark_eV": -2.8, "upper_mark_eV": -2.5}}, "states_at_the_fermi_level_per_eV_per_atom": 0.7, "mean_states_per_eV_per_atom_in_ranges_from_the_fermi_level": {"−1.5 to 0 eV": 0.46, "−0.3 to 0 eV": 0.75, "0 to 0.3 eV": 0.65, "0 to 1.5 eV": 0.92}, "shares_at_the_fermi_level_percent": {"Ba 5d": 66, "Pd 4d": 3, "Rh 4d": 1, "the rest": 30}, "states_at_the_fermi_level_per_eV_per_atom_of_its_element": {"Ba 5d": 0.74, "Rh 4d": 0.15, "Pd 4d": 0.06}}, "ground_state": {"method": "r²SCAN", "program": "our DFT code", "energy_above_hull_meV_per_atom": 40, "magnetic_order": "none"}, "notes_on_the_results": {"notes": ["Within 1.5 eV of the Fermi level the density of states, per eV and atom and averaged over about 0.1 eV, is highest (1.41) at +1.05 eV. Unaveraged, it is under 0.002, as in a gap or a very light band, from about −1.13 to −0.73 eV."]}, "run_times": {"this_property": ["Our DFT code, r²SCAN single point with density of states, 2 runs (19 atoms, 4×4×4 k-mesh, 8×8×8 k-mesh for the density of states): 2.0 to 2.4 min each on 16 vCPUs (Intel Xeon).", "Of these, the runs added for the analysis of the shells (methods run: r²SCAN) used 32 vCPU-minutes.", "Of these, the runs added for the analysis of the Fermi level (methods run: r²SCAN) used 38 vCPU-minutes.", "A calculation may also rest on runs that weren't added for it."]}}